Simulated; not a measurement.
{"formula": "K2SnHBr5", "space_group": "Cmc2_1", "property": "Mössbauer parameters", "of": {"nucleus": "119Sn"}, "method": {"name": "r²SCAN+rVV10", "program": "dft", "known_error": "In our tests its isomer shifts missed 27 measured ones by 0.12 mm/s on average, and its splittings were typically a quarter off, and too large for tin(II)."}, "notes": ["The parameters are for atoms at rest. Velocities are for the γ ray of 23.87 keV. The splitting has the sign of eQVzz, for the excited level's tabulated quadrupole moment Q of −132 mb (Stone, IAEA, INDC(NDS)-0833, 2021).", "The isomer shift is against CaSnO₃ or SnO₂, from the density at the nucleus by a straight line that is fitted to the measured shifts of 27 sites. How well it ranks similar crystals hasn't been tested.", "Spin–orbit coupling is left out, which can move the gradients at and beside Sn. In our tests it moved some heavy elements' by next to nothing, and Bi's in Bi₂Se₃ by over half.", "The remaining notes are on the crystal's structure and ground state.", "The gap of a halide in r²SCAN+rVV10 is typically 25 to 35% too narrow, by our tests."], "values": {"sites": {"Sn": {"isomer_shift_mm_per_s": 4.23, "quadrupole_splitting_mm_per_s": 0.6, "Vzz_1e21_V_per_m2": -7.17, "asymmetry": 0.28, "Vzz_axis": "along b (towards a neighbouring Br)"}}}, "structure": {"cell": {"a": 4.451, "b": 18.722, "c": 12.926}, "sites": [["K", "4a", 0, 0.1228, 0], ["K", "4a", 0, 0.1334, 0.3419], ["Sn", "4a", 0, 0.1783, 0.6686], ["H", "4a", 0, 0.4807, 0.3023], ["Br", "4a", 0, 0.0257, 0.6643], ["Br", "4a", 0, 0.307, 0.013], ["Br", "4a", 0, 0.3127, 0.3275], ["Br", "4a", 0, 0.3403, 0.6696], ["Br", "4a", 0, 0.4952, 0.9086]], "relaxed_in": "r²SCAN+rVV10", "starting_structure": "a calculated one from the Alexandria database"}, "ground_state": {"method": "r²SCAN+rVV10", "program": "dft", "energy_above_hull_meV_per_atom": 59, "magnetic_order": "none"}, "notes_on_the_results": {"notes": ["By Löwdin's projections, Sn's valence shell holds 1.96 s and 1.44 p electrons, of which the p orbital along the axis of Vzz holds 0.52 electrons, and the two across it 0.46 each on average. These counts move charge from anions to cations, so they compare only between sites with like neighbours, and to about 0.03 electron. In our tests an imbalance of under 0.2 electron followed the gradient poorly. In a few test crystals an s electron was worth about +3.6 mm/s of shift, and a p electron −0.4."]}, "run_times": {"this_property": ["r²SCAN+rVV10 single point with electric field gradients (18 atoms, 80 k-points): 12 s on 16 vCPUs (Intel Xeon).", "r²SCAN+rVV10 single point (18 atoms, 80 k-points): 30 s on 16 vCPUs (Intel Xeon).", "Together these used 11 vCPU-minutes."]}}